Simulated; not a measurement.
{"fragment": "Ir(MeCp)(cod)", "formula": "IrC14H19", "covered_by": "(MeCp)*, 2 in the cell, or 1.1 a nm²", "abbreviations": {"MeCp": "methylcyclopentadienyl, C6H7", "cod": "1,5-cyclooctadiene, C8H12"}, "face": "Ir(211)", "about": "Part of a network of reactions for the thermal atomic layer deposition of Ir on itself. The slab was cut from the crystal at rev-vdW-DF2's lattice (a = 3.859 Å), and is 8.5 Å thick, with its lowest 50% of atoms held. It has (111) terraces three atoms wide, between (100) steps. In rev-vdW-DF2's tests of this slab with Cl, CO and an adatom, a finer k-mesh than the energies' moved an energy of adsorption by up to 0.008 eV (0.4%), a wider cell (where the site was the same) by 0.009 eV (0.5%), and more held layers by 0.02 eV (1.2%), where the percentages are of those energies' mean size.", "method": "Plane-wave PAW DFT in our DFT code. rev-vdW-DF2 made the structures and vibrations, from starts that learned potentials proposed, and r²SCAN+rVV10, optB88-vdW and RPBE are single points on those structures. optB88-vdW is close kin to rev-vdW-DF2, so their agreement shows little. RPBE has no dispersion, so it binds large fragments too weakly, to the slab and to each other. A star marks what is adsorbed. Energies are electronic, with no zero-point energy unless they say so. PET-MAD ran with D3 dispersion. The slab is Ir120, with its lowest 60 atoms held, in a cell of 1.82 nm² by 27.5 Å, with a dipole correction. Its k-mesh is 2×2 shifted for structures and 2×2 shifted for energies, which are extrapolated from a Gaussian smearing of 0.2 eV. Each energy had a search for lower electronic states. rev-vdW-DF2's also tested for a magnet, and the other methods have spin only where it found one. In a bond or a structure the slab's atoms are marked (s) and the layer's (l), and z is from the slab's highest atom under the layer alone. Atoms count as bonded within 1.22 times the sum of their covalent radii plus 0.1 Å, and hollows of different stacking aren't told apart. Wavenumbers are with the slab held still, so by the reduced mass the stretch of a bond to one of its atoms is too low, by up to about half where that atom is much the lighter. The layer is held still too, so the stretch of a heavy atom's bond to one of its light atoms can be several times too low. The layer's copies are spectators, and whatever the equation names is added to them. Every structure has that same count, which stay whole on the slab but are arranged anew, and its energy is taken against the layer alone, as its own search arranged it, which needn't be the lowest way. What is added can squeeze the spectators into the rest of a small cell, which can cost more than on a wide face at this coverage. Only a metal atom that is added, bare or in a complex, may bond to spectators, and not if one of its ligands is their like. Any other bond to one counts as another species, and so as another step. Whether such a layer would form, or last at a process's temperature, isn't tested here.", "the_layer_alone_in_rev-vdW-DF2": {"copies_by_their_bonds": {"C to 1 Ir (×5)": 2}}, "known_errors": ["Against 9 binding energies of H, O and small molecules on Ru, Rh and Ir, derived from measurements, the mean absolute error was 0.33 eV (29% of the mean size) in rev-vdW-DF2, 0.49 (43%) in r²SCAN+rVV10, 0.33 (29%) in optB88-vdW and 0.29 (25%) in RPBE. In rev-vdW-DF2, all of them were too strong. RPBE's error is mostly that of NH₃ and two alkanes, which it binds too weakly or not at all. In rev-vdW-DF2, 7 differences between them of over 0.2 eV (0.61 on average) were 25% off, and 100% had the right sign. So rev-vdW-DF2 missed our pass mark (0.2 eV and 25%, with differences under 50% off and 85% right in sign). Trends between faces are barely tested. No measured case had a halogen, a precursor or a large ligand, or was on Mo or a compound.", "In all 26 whole reactions that were checked against tabulated enthalpies (of metal halides, carbonyls and RuO₄), all four methods put the way from the gaseous precursor to the film too far uphill, by a mean 1.6 to 1.9 eV a molecule (47% to 57% of the mean size). Their spread doesn't show this error, and how it's shared among the steps is unknown.", "That check is of clean faces. Among spectators only two values were checked, water's binding among O on Ru and CO's barrier to burning among O on Rh (with 0.44 of a layer, against the measured 0.5), and the mean absolute error was 0.18 eV (20% of the mean size) in rev-vdW-DF2, 0.33 (37%) in r²SCAN+rVV10, 0.18 (21%) in optB88-vdW and 0.27 (30%) in RPBE. These are too few for a pass.", "A lower arrangement may exist. A fragment that is no step's reactant has seldom had such a start.", "Of 161 random states and tops on covered faces, a search twice as long from another seed found one lower by over 0.1 eV for 29 (18%), by 1.12 eV at most, and only a higher one for 25. It found one for 1 of the 2 that had none.", "In 14 random cases with no spin in the narrower cells, VASP's r²SCAN+rVV10 gave the saddles' heights over their two ends within 0.008 eV of this program's on average (1.0% of their mean size), and 0.04 eV at worst."], "search": "The learned potential PET-MAD relaxed 56 starts, and then 32 changes to the lowest. The starts brought the free molecule down onto the layer or into a hole in it, or took its poses from the clean face, so a lower form may lie behind a barrier. Another learned potential relaxed the lowest again. DFT relaxed 4 of the proposed structures.", "reaction": "Ir(MeCp)(cod)(g) → Ir(MeCp)(cod)*", "its_energy_eV": {"covered": {"rev-vdW-DF2": -3.66, "r²SCAN+rVV10": -4.35, "optB88-vdW": -3.7, "RPBE": -0.3, "range": "4.05 eV, 135% of their mean size (0.69 eV without RPBE)", "signs": "agree"}, "clean": {"rev-vdW-DF2": -4.37, "r²SCAN+rVV10": -5.07, "optB88-vdW": -4.25, "RPBE": -1.13}}, "rise_from_the_clean_face_eV": {"rev-vdW-DF2": 0.71, "r²SCAN+rVV10": 0.72, "optB88-vdW": 0.55, "RPBE": 0.82, "range": "0.27 eV, 39% of their mean size (0.17 eV without RPBE)", "signs": "agree"}, "entrance": "PET-MAD pressed the molecule through the layer onto the slab and lifted it off in several ways, and DFT relaxed only the highest point of the lowest one or two, with the height of its centre held and springs that keep its bonds from stretching far, which can raise it. A point whose layer then moved by over 0.8 Å is passed over, so the easiest way in may be lower. It lay 5.1 Å from the slab, and at -0.20 eV against the free molecule in rev-vdW-DF2. So no clear barrier over the gas was seen, but the potential may hide one further in.", "in_rev-vdW-DF2": {"bonded": "Ir to 2 Ir; C to 1 Ir (×5)", "bonded_on_the_clean_face": "Ir to 4 Ir; C to 1 Ir (×6)", "bonds_to_the_slab_Å": {"Ir1–Ir(s)": [2.6, 2.67], "C6–Ir(s)": [2.17], "C9–Ir(s)": [2.17], "C11–Ir(s)": [2.11], "C13–Ir(s)": [2.21], "C25–Ir(s)": [2.12]}, "own_bonds_Å": {"C2–C6": 1.51, "Ir1–C7": 2.16, "C6–C7": 1.51, "C7–C9": 1.52, "C9–C11": 1.45, "C6–C13": 1.44, "C11–C13": 1.48, "Ir1–C15": 2.2, "Ir1–C17": 2.2, "C15–C17": 1.42, "C17–C19": 1.5, "C19–C22": 1.52, "C22–C25": 1.53, "Ir1–C27": 2.12, "C25–C27": 1.53, "C27–C29": 1.54, "C15–C32": 1.52, "C29–C32": 1.54}, "bader_charge_e": -0.11, "bader_charges_e": {"Ir1": 0.38, "C2": 0.03, "C6": -0.09, "C7": -0.07, "C9": -0.1, "C11": -0.1, "C13": -0.09, "C15": -0.08, "C17": -0.07, "C19": 0.03, "C22": 0.04, "C25": -0.12, "C27": -0.09, "C29": 0.04, "C32": 0.05}, "work_function_eV": {"the_layer_alone": 4.48, "with_it": 3.9}, "wavenumbers_cm-1": "46 61 76 105 122 126 164 178 186 204 232 233 239 268 284 331 344 350 354 361 396 425 448 467 531 578 578 615 638 645 684 734 761 789 790 821 823 828 839 849 870 872 914 923 940 956 963 972 981 988 1002 1016 1022 1034 1047 1054 1087 1129 1131 1138 1161 1196 1202 1212 1224 1232 1253 1274 1292 1296 1300 1305 1315 1347 1350 1361 1367 1415 1418 1425 1431 1451 1462 2588 2800 2831 2884 2885 2886 2915 2932 2939 2941 2943 2945 2968 2975 2985 3055 3078 3086 3097", "to_the_nearest_spectators_Å": ["H10–H(l) 1.86", "H20–H(l) 2.58"], "structure_Å": "Ir1 0.00 0.00 1.45; C2 2.68 1.97 2.89; H3 1.76 2.54 2.68; H4 2.76 1.84 3.99; H5 3.53 2.60 2.57; C6 2.74 0.64 2.19; C7 1.82 -0.52 2.48; H8 1.55 -0.61 3.55; C9 2.63 -1.75 2.09; H10 2.39 -2.68 2.60; C11 4.00 -1.35 1.84; H12 4.90 -1.92 2.11; C13 4.01 0.12 1.75; H14 4.93 0.70 1.76; C15 -0.34 0.78 3.48; H16 0.58 1.24 3.85; C17 -1.06 1.58 2.55; H18 -0.56 2.52 2.25; C19 -2.55 1.70 2.45; H20 -2.87 2.54 3.10; H21 -2.80 2.05 1.40; C22 -3.39 0.47 2.76; H23 -4.46 0.71 2.60; H24 -3.31 0.22 3.83; C25 -3.03 -0.76 1.93; H26 -3.65 -1.61 2.31; C27 -1.58 -1.25 2.09; H28 -1.46 -2.16 1.47; C29 -1.23 -1.57 3.55; H30 -0.36 -2.25 3.55; H31 -2.06 -2.14 4.02; C32 -0.88 -0.31 4.37; H33 -1.75 0.05 4.95; H34 -0.12 -0.56 5.12; Ir(s) 0.23 1.51 -0.74; Ir(s) 0.77 -1.18 -0.74; Ir(s) 2.77 0.68 0.01; Ir(s) 3.19 -2.04 0.01; Ir(s) -3.88 -0.75 -0.01; H(l) 1.93 -4.41 2.09; H(l) -3.96 4.81 2.57"}, "notes": ["Ir(MeCp)(cod)* is bound differently on the clean face (Ir to 4 Ir; C to 1 Ir (×6)), so the two faces' values are of unlike states."], "doubts": ["Some of these results are doubtful; see the notes after them."], "notes_on_the_results": {"doubts": ["Ir(MeCp)(cod)* has a ring that lies on the surface, and holds its Ir by only one carbon, so it's well on the way to splitting.", "Ir(MeCp)(cod)* on the clean face has a ring that lies on the slab, and holds its Ir by only one carbon, so it's well on the way to splitting."]}, "run_times": ["a search for a fragment's layers with the learned potential PET-MAD (224 atoms): 5,634 s on 16 vCPUs (AMD EPYC).", "anneals by molecular dynamics, and relaxations with a learned potential, and not DFT (146 atoms): 61 s on one shared H100.", "relaxations with a learned potential, and not DFT, 2 runs (146 to 180 atoms): 1 s each on one shared H100.", "rev-vdW-DF2 relaxation of a slab in our DFT code, 8 runs (146 to 180 atoms): 425 to 1,214 s each on 16 vCPUs (AMD EPYC, Intel Xeon).", "rev-vdW-DF2 single point on a slab in our DFT code, with a search for lower electronic states, 4 runs (146 to 180 atoms): 115 to 753 s each on 16 vCPUs (AMD EPYC, Intel Xeon).", "a search for a fragment's poses with the learned potential PET-MAD (154 atoms): 2,899 s on 16 vCPUs (Intel Xeon).", "a search for a fragment's poses among spectators with the learned potential PET-MAD (180 atoms): 2,271 s on 16 vCPUs (Intel Xeon).", "r²SCAN+rVV10 single point on a slab in our DFT code, with a search for lower electronic states, 4 runs (146 to 180 atoms): 250 to 783 s each on 16 vCPUs (AMD EPYC, Intel Xeon).", "optB88-vdW single point on a slab in our DFT code, with a search for lower electronic states, 4 runs (146 to 180 atoms): 92 to 206 s each on 16 vCPUs (AMD EPYC, Intel Xeon).", "RPBE single point on a slab in our DFT code, with a search for lower electronic states, 4 runs (146 to 180 atoms): 87 to 280 s each on 16 vCPUs (AMD EPYC, Intel Xeon).", "rev-vdW-DF2 force constants of an adsorbate by finite differences in our DFT code, 6 runs (180 atoms): 1,926 to 5,761 s each on 16 vCPUs (AMD EPYC, Intel Xeon).", "rev-vdW-DF2 relaxation with a molecule's height held in our DFT code, with the learned potential PET-MAD choosing the steps, 2 runs (180 atoms): 1,197 to 1,962 s each on 16 vCPUs (Intel Xeon).", "a run of our DFT code that needed more memory, 2 runs (146 to 180 atoms): 882 to 1,160 s each on 16 vCPUs (AMD EPYC, Intel Xeon).", "rev-vdW-DF2 single point on a slab in our DFT code, with a search for lower electronic states, 2 runs (146 to 180 atoms): 332 to 636 s each on 32 vCPUs (AMD EPYC)."]}